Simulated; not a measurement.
{"formula": "MnZn5", "space_group": "Cm", "property": "magnetic ground state among collinear orders", "method": {"name": "r²SCAN", "program": "dft", "known_error": "On metals of V to Ni other than oxides and halides in our tests, it told rightly whether a magnet has a net moment or is an antiferromagnet in 82 of 96, made strong magnets' net moments 14% too large on average, and gave moments to 13 of 22 that have no magnetic order. Its competing phases and elements may have used any of our builds. Put on one zero, their energies agreed within 0.13 meV per atom in nine of ten, but about one magnetic run in fifty ended in another state."}, "notes": ["The moments are spins alone, and a site's is that within a sphere whose radius is about 0.4 of its atom's shortest bond.", "Plain r²SCAN's moments in the antiferromagnetic metals that we tested were about right where the measured ones are large, but 1 to 2 μB too high where those are about 2 μB or less. Plain r²SCAN also gives moments, small or large, to many metals that have no magnetic order."], "caution": "Some of these results are doubtful; see the notes after them.", "structure": {"cell": {"a": 9.989, "b": 2.738, "c": 6.416, "beta": 105.42}, "sites": [["Mn", "2a", 0, 0, 0], ["Zn", "2a", 0.0514, 0, 0.6093], ["Zn", "2a", 0.3313, 0, 0.6632], ["Zn", "2a", 0.3868, 0, 0.2682], ["Zn", "2a", 0.6653, 0, 0.3321], ["Zn", "2a", 0.7196, 0, 0.9401]], "relaxed_in": "r²SCAN", "starting_structure": "a calculated one from the Alexandria database"}, "values": {"magnetic_order": "antiferromagnetic", "kind_of_order_is_decided_in_this_method": true, "net_moment_μB_per_formula_unit": 0.0, "site_moments_μB": {"Mn": [3.66, -3.66]}, "list_of_orders": [{"order": "the ground state's order (spins opposed in none of the Mn–Mn pairs at 2.76 Å, all at 5.19 Å and none at 6.36 Å)", "energy_meV_per_magnetic_atom": -10.8}, {"order": "parallel spins", "energy_meV_per_magnetic_atom": 0}, {"order": "spins opposed in none of the Mn–Mn pairs at 2.76 Å, all at 5.19 Å and all at 6.36 Å", "energy_meV_per_magnetic_atom": 9.8}, {"order": "spins opposed in half of the Mn–Mn pairs at 2.76 Å, 3/4 at 5.19 Å and all at 6.36 Å", "energy_meV_per_magnetic_atom": 9.9}, {"order": "spins opposed in all of the Mn–Mn pairs at 2.76 Å, half at 5.19 Å and none at 6.36 Å", "energy_meV_per_magnetic_atom": 35}]}, "ground_state": {"method": "r²SCAN", "program": "dft", "energy_above_hull_meV_per_atom": 33}, "notes_on_the_results": {"notes": ["By their coarse meshes of k-points, the list's energies can be several meV off.", "Another structure of this formula, one from Alexandria in space group Cmmm, lies 21 meV per atom below the crystal.", "Spins are parallel out to 2.74 Å, and opposed in all of the Mn–Mn pairs at 5.18 Å and in none at 5.48 Å. The spins form alternating (100) layers, 4.8 Å apart.", "This is the lowest state found from eight collinear starts. The list's distances and energies, per Mn, are from rougher runs with fewer k-points, on the structure relaxed from parallel spins. With the two compared states relaxed and with the full k-points, this state lies 14.5 meV per Mn below parallel spins. The list leaves out further states, from +16.2 up.", "By our own fit to the orders' energies, the couplings compete. So a non-collinear order, which this search leaves out, may be lower."]}}